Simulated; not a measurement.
{"formula": "VNi2Pt5", "space_group": "Pbam", "property": "Bader charges", "method": {"name": "r²SCAN, with Bader's analysis of the density", "program": "our DFT code", "known_error": "In our tests on over 100 crystals, our DFT code's and VASP's mean charges of an element differed by 0.01 e in the median, and by about 0.3 e at most, in perchlorates, where our DFT code's match a calculation with all the electrons."}, "notes": ["Sites are numbered by element in the order of the structure's list, and are given only where an element's atoms differ by 0.05 e or more.", "A Bader charge is not an oxidation state: in a salt it's usually smaller, and in an alloy it also counts how the atoms share the space.", "Our own script averages the atoms' charges, and gives any maximum of the density on a bond between two like atoms of a non-metal or metalloid to those atoms.", "Electrons between the atoms, as in an electride, count as an atom's unless the density has a maximum there.", "The values leave out spin–orbit coupling.", "The remaining notes are on the crystal's structure and ground state.", "r²SCAN can give a metal moments that are too large, or that the real one lacks, and can choose the wrong order."], "caution": "The crystal's structure or ground state is in some doubt; see the notes after the results.", "structure": {"cell": {"a": 5.379, "b": 10.796, "c": 3.838}, "sites": [["V", "2a", 0, 0, 0], ["Ni", "4h", 0.2408, 0.3756, 0.5], ["Pt", "2c", 0, 0.5, 0], ["Pt", "4g", 0.0197, 0.7599, 0], ["Pt", "4h", 0.2363, 0.1169, 0.5]], "relaxed_in": "r²SCAN", "starting_structure": "a calculated one from the Alexandria database"}, "values": {"mean_charges_e": {"V": 1.41, "Ni": 0.35, "Pt": -0.42}, "charges_of_unlike_sites_e": {"Pt1": -0.45, "Pt2": -0.36, "Pt3": -0.46}, "mean_basin_volumes_Å3": {"V": 8.8, "Ni": 10.2, "Pt": 16.4}}, "ground_state": {"method": "r²SCAN", "program": "our DFT code", "energy_above_hull_meV_per_atom": 41, "magnetic_order": "ferrimagnetic", "kind_of_order_is_decided_in_this_method": false}, "notes_on_the_results": {"notes": ["The remaining notes are on the crystal's structure and ground state.", "The magnetic order is undecided, since the lowest states are too close to rank with confidence."]}, "run_times": {"this_property": ["Our DFT code, r²SCAN single point with Bader charges (16 atoms, 420 k-points, spin-polarised): 1.9 min on 16 vCPUs (Intel Xeon)."]}}